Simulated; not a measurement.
{"formula": "GdBiOSe2", "space_group": "P4/nmm", "property": "magnetic ground state among collinear orders", "method": {"name": "r²SCAN+rVV10", "program": "dft", "known_error": "On compounds whose moments are Gd's in our tests, it told rightly whether a magnet has a net moment or is an antiferromagnet in 74 of 88, and gave a net moment to 14 of the 68 antiferromagnets. Its competing phases and elements may have used any of our builds. Put on one zero, their energies agreed within 0.13 meV per atom in nine of ten, but about one magnetic run in fifty ended in another state."}, "notes": ["The moments are spins alone, and a site's is that within a sphere whose radius is about 0.4 of its atom's shortest bond.", "The values with spin–orbit coupling rest on a further run, with no atom moved and the spins started along c. All the others leave it out.", "The ground state's two gaps alone don't show whether spin–orbit coupling has inverted the bands.", "Without spin–orbit coupling, the gap in r²SCAN+rVV10 of a compound of Pb, Bi or Po can be far wider than the real one, as it is in PbTe and Bi₂Te₃.", "With spin–orbit coupling a gap in r²SCAN+rVV10 is usually too narrow, unless the bands are inverted, so it needn't be nearer the real one than the gap without."], "caution": "Some of these results are doubtful; see the notes after them.", "structure": {"origin_choice": 2, "cell": {"a": 4.017, "c": 14.632}, "sites": [["Gd", "2c", 0.25, 0.25, 0.0762], ["Bi", "2c", 0.25, 0.25, 0.6388], ["O", "2a", 0.75, 0.25, 0], ["Se", "2c", 0.25, 0.25, 0.4003], ["Se", "2c", 0.25, 0.25, 0.8192]], "relaxed_in": "r²SCAN+rVV10", "starting_structure": "a calculated one from the Open Quantum Materials Database"}, "values": {"magnetic_order": "antiferromagnetic", "kind_of_order_is_decided_in_this_method": true, "net_moment_μB_per_formula_unit": 0.0, "site_moments_μB": {"Gd": [6.86, -6.86]}, "with_spin_orbit": {"sizes_of_spin_moments_μB": {"Gd": 6.83}}, "without_it_on_the_same_k_points": {"sizes_of_spin_moments_μB": {"Gd": 6.86}}, "list_of_orders": [{"order": "the ground state's order (spins opposed in all of the Gd–Gd pairs at 3.61 Å, none at 4.02 Å and all at 12.73 Å)", "energy_meV_per_magnetic_atom": -4.6}, {"order": "spins opposed in all of the Gd–Gd pairs at 3.61 Å, none at 4.02 Å and none at 12.73 Å", "energy_meV_per_magnetic_atom": -4.6}, {"order": "spins opposed in half of the Gd–Gd pairs at 3.61 Å, all at 4.02 Å and half at 12.73 Å", "energy_meV_per_magnetic_atom": -3.6}, {"order": "spins opposed in half of the Gd–Gd pairs at 3.61 Å, half at 4.02 Å and half at 12.73 Å", "energy_meV_per_magnetic_atom": -3.3}, {"order": "parallel spins", "energy_meV_per_magnetic_atom": 0}]}, "ground_state": {"method": "r²SCAN+rVV10", "program": "dft", "energy_above_hull_meV_per_atom": 40}, "notes_on_the_results": {"notes": ["By their coarse meshes of k-points, the list's energies can be several meV off.", "Spins are opposed in all of the Gd–Gd pairs at 3.61 Å and in none at 4.02 Å. The spins form alternating (001) layers, 2.2 to 12.4 Å apart.", "This is the lowest state found from seven collinear starts. The list's distances and energies, per Gd, are from rougher runs with fewer k-points, on the structure relaxed from parallel spins. With the two compared states relaxed and with the full k-points, this state lies 4.6 meV per Gd below parallel spins. The list leaves out further states, from −2.0 up."]}}